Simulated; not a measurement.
{"formula": "PuAsOSe2", "space_group": "Pccm", "property": "electric field gradients and quadrupole couplings", "method": {"name": "r²SCAN", "program": "dft", "known_error": "In our tests on 74 crystals, none a known magnet or with a U, 83 quadrupole couplings lay typically 10% from the measured ones, but small ones can be far off, and in four salts with nearly degenerate d orbitals Fe's Mössbauer splittings were mostly 1.6 to 3 times too large."}, "notes": ["The gradients are for atoms at rest. Vzz is the tensor's principal value of largest size. A coupling is the size of eQVzz/h, for the isotope's tabulated quadrupole moment Q (Stone, IAEA, INDC(NDS)-0833, 2021). A site's number counts its element's sites in the structure's order.", "Spin–orbit coupling is left out, which can move the gradients at and beside Pu. In our tests it moved some heavy elements' by next to nothing, and Bi's in Bi₂Se₃ by over half.", "The gradients are those of the magnetic state, whose order, uneven filling of the orbitals or slight distortion can give a site a gradient or an asymmetry that the structure's symmetry forbids. Where it makes a site's atoms differ, the largest is given. An NQR line leaves out the hyperfine field of that order, which would split it.", "The remaining notes are on the crystal's structure and ground state.", "A partly filled 5f shell has several states in r²SCAN, and a calculation can end in one that is up to 0.1 eV per atom above the lowest, with another gap and another ranking of the magnetic orders. An order of the 5f electrons can distort a crystal far more here than it really does: in our tests it strained a cubic one by 3.5%.", "r²SCAN puts the filled 5f levels of plutonium too high and the empty ones too low, which can close a gap, and then makes its magnetic order unreliable.", "r²SCAN can give a metal moments that are too large, or that the real one lacks, and can choose the wrong order."], "caution": "Some of these results are doubtful; see the notes after them.", "values": {"sites": {"Pu": {"Vzz_1e21_V_per_m2": null}, "As": {"Vzz_1e21_V_per_m2": 9.14, "asymmetry": 0.32, "Vzz_axis": "at 59° to its shortest bond (to Se)", "isotope": "75As", "quadrupole_coupling_size_MHz": 68.7, "highest_NQR_line_MHz": 34.9}, "O1": {"Vzz_1e21_V_per_m2": -0.9, "asymmetry": 0.96, "isotope": "17O", "quadrupole_coupling_size_MHz": 0.557, "highest_NQR_line_MHz": 0.148}, "O2": {"Vzz_1e21_V_per_m2": -0.84, "asymmetry": 0.28, "isotope": "17O", "quadrupole_coupling_size_MHz": 0.52, "highest_NQR_line_MHz": 0.154}, "Se1": {"Vzz_1e21_V_per_m2": 27.4, "asymmetry": 0.03}, "Se2": {"Vzz_1e21_V_per_m2": -37.9, "asymmetry": 0.1}}}, "structure": {"cell": {"a": 5.631, "b": 13.526, "c": 5.608}, "sites": [["Pu", "4q", 0.2491, 0.0917, 0], ["As", "4q", 0.2936, 0.6283, 0], ["O", "2e", 0, 0, 0.25], ["O", "2f", 0.5, 0, 0.25], ["Se", "4q", 0.2522, 0.8075, 0], ["Se", "4q", 0.2843, 0.381, 0]], "relaxed_in": "r²SCAN", "starting_structure": "a calculated one from the Alexandria database"}, "ground_state": {"method": "r²SCAN", "program": "dft", "energy_above_hull_meV_per_atom": 38, "magnetic_order": "ferromagnetic", "kind_of_order_is_decided_in_this_method": false}, "notes_on_the_results": {"notes": ["In 10²¹ V/m², Vzz comes out as −24.6 (asymmetry 0.82) at Pu. That isn't given as a value, since the f shell may be partly filled, and this calculation can't be relied on for which of its orbitals are filled.", "At As, a coarser mesh of k-points changes the gradient by 19%.", "By Löwdin's projections, As's p orbital along the axis of Vzz holds 0.85 electrons, and the two across it 1.01 each on average. These counts move charge from anions to cations, so they compare only between sites with like neighbours, and to about 0.03 electron. In our tests an imbalance of under 0.2 electron followed the gradient poorly.", "At O1, O2, Se1 and Se2, a coarser mesh of k-points may change the gradient by up to a quarter, or by 0.04 × 10²¹ V/m² where it is small.", "Where the asymmetry is near 1, Vzz's sign and axis say little.", "The remaining notes are on the crystal's structure and ground state.", "The crystal's relaxation began in space group P4/nmm with 10 atoms in the primitive cell, and didn't keep that symmetry.", "The ground state's moments on plutonium are the spins alone, without the orbital moments that spin–orbit coupling brings. The real moments on plutonium, and their order, may be quite different, or they may vanish.", "The magnetic order is undecided, since an order that lay near or below parallel spins in rougher runs has no final run on this structure."]}, "run_times": {"this_property": ["r²SCAN single point with electric field gradients, 2 runs (40 atoms, spin-polarised): 6.9 min (64 k-points) and 11 min (120 k-points) on 16 vCPUs (Intel Xeon).", "r²SCAN single point (40 atoms, 128 k-points, spin-polarised): 20 min on 16 vCPUs (Intel Xeon).", "Together these used 10 vCPU-hours."]}}